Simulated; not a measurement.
{"formula": "NbFeRu2", "space_group": "P4/mmm", "property": "magnetic ground state among collinear orders", "method": {"name": "r²SCAN", "program": "dft", "known_error": "On metals of V to Ni other than oxides and halides in our tests, it told rightly whether a magnet has a net moment or is an antiferromagnet in 82 of 96, made strong magnets' net moments 14% too large on average, and gave moments to 13 of 22 that have no magnetic order. Its competing phases and elements may have used any of our builds. Put on one zero, their energies agreed within 0.13 meV per atom in nine of ten, but about one magnetic run in fifty ended in another state."}, "notes": ["The moments are spins alone, and a site's is that within a sphere whose radius is about 0.4 of its atom's shortest bond.", "r²SCAN puts the magnetic metals Cr, Fe and Co too low in energy beside many of their compounds, so one that has been made can seem unstable, most of all where that element is among its competing phases.", "Plain r²SCAN's moments in the antiferromagnetic metals that we tested were about right where the measured ones are large, but 1 to 2 μB too high where those are about 2 μB or less. Plain r²SCAN also gives moments, small or large, to many metals that have no magnetic order."], "caution": "Some of these results are doubtful; see the notes after them.", "values": {"magnetic_order": "antiferromagnetic", "kind_of_order_is_decided_in_this_method": true, "net_moment_μB_per_formula_unit": 0.0, "site_moments_μB": {"Fe": [3.44, -3.44], "Ru": [0.65, -0.65]}, "list_of_orders": [{"order": "the ground state's order (spins opposed in none of the Fe–Fe pairs at 3.12 Å and all at 6.01 Å)", "energy_meV_per_magnetic_atom": -13.0}, {"order": "spins opposed in none of the Fe–Fe pairs at 3.12 Å and half at 6.01 Å", "energy_meV_per_magnetic_atom": -10.9}, {"order": "parallel spins", "energy_meV_per_magnetic_atom": 0}, {"order": "spins opposed in all of the Fe–Fe pairs at 3.12 Å and all at 6.01 Å", "energy_meV_per_magnetic_atom": 95}]}, "structure": {"cell": {"a": 3.116, "c": 6.011}, "sites": [["Nb", "1a", 0, 0, 0], ["Fe", "1b", 0, 0, 0.5], ["Ru", "2h", 0.5, 0.5, 0.2572]], "relaxed_in": "r²SCAN", "starting_structure": "a calculated one from the Alexandria database"}, "ground_state": {"method": "r²SCAN", "program": "dft", "energy_above_hull_meV_per_atom": 31}, "notes_on_the_results": {"notes": ["By their coarse meshes of k-points, the list's energies can be several meV off.", "The crystal lies 31 meV per atom above another structure of this formula, one from the Materials Project in space group Fm-3m.", "Spins are parallel out to 4.41 Å, and opposed in all of the Fe–Fe pairs at 6.01 Å and in none at 6.23 Å. The spins form alternating (001) layers, 6.0 Å apart.", "This is the lowest state found from ten collinear starts. The list's distances and energies, per Fe, are from rougher runs with fewer k-points, on the structure relaxed from parallel spins. With the full k-points, and relaxed only where that promised a gain, this state lies 16.5 meV per Fe below parallel spins. Relaxing this order promised next to no gain, so its structure is the one to which the parallel start relaxed. The list leaves out further states, from +117 up."]}}